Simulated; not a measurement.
{"formula": "Rb3CeAc2Te6", "space_group": "C2/m", "property": "relaxed structure and formation energy", "method": {"name": "r²SCAN+rVV10", "program": "dft", "known_error": "On compounds with a large volume per atom in our tests, it missed measured formation enthalpies by 0.06 eV per atom and volumes by 1.7% on average."}, "notes": ["A learned potential took the relaxation's first steps, and DFT finished it. No distortion of lower symmetry was looked for, except any that an order of spins or orbitals brings, so the crystal may be unstable against one.", "The values with spin–orbit coupling rest on a further run, with no atom moved and the spins started along c. All the others leave it out.", "The hull is built from a list of measured and predicted phases of these elements, in the same method. Most of those were relaxed by a learned potential and then loosely by DFT, which in a few left the potential's cell as it was.", "A label such as Rb1 counts that element's sites, in the structure's order.", "The formation energy is relative to bcc Rb, fcc Ce, fcc Ac and trigonal Te.", "Our list of phases has no other structure of this formula, so none was compared.", "r²SCAN leaves the 4f electron of trivalent Ce at the Fermi level, which can make an insulator a metal. A partly filled 4f shell has several states in r²SCAN, and a calculation can end in one that is up to 0.1 eV per atom above the lowest.", "Actinium has no stable isotope, so this crystal is radioactive.", "r²SCAN+rVV10 can choose the wrong magnetic order, or give one to a crystal that really has none.", "The moment on Ce is the spin alone, without the orbital moment, which opposes the spin and is usually larger."], "caution": "Some of these results are doubtful; see the notes after them.", "values": {"formation_energy_eV_per_atom": -1.727, "energy_above_hull_meV_per_atom": 3, "cohesive_energy_eV_per_atom": 4.19, "band_gap_eV": 1.08, "gap_is_direct": true, "least_direct_gap_eV": 1.08, "density_g_per_cm3": 5.34, "volume_Å3_per_atom": 41.88, "magnetic_order": "ferromagnetic", "kind_of_order_is_decided_in_this_method": false, "net_moment_μB_per_formula_unit": 1.0, "formation_energy_with_spin_orbit_eV_per_atom": -1.72, "band_gap_with_spin_orbit_eV": 1.02, "dimensions_of_bonding": 3, "is_polar": false, "nearest_neighbours_Å": {"Ce–Te": 3.24, "Ac–Te": 3.33, "Rb–Te": 3.64}, "neighbours": {"Rb1": "6 Te (4 at 3.64 and 2 at 3.73 Å) [RbTe₆ octahedron, angles 79 to 101°]", "Rb2": "6 Te (2 at 3.64, 2 at 3.66 and 2 at 3.71 Å) [RbTe₆ octahedron, angles 79 to 99°]", "Ce": "6 Te at 3.24 Å [CeTe₆ octahedron]", "Ac": "6 Te (4 at 3.33 and 2 at 3.34 Å) [AcTe₆ octahedron, angles 85 to 94°]", "Te1": "1 Ce at 3.24 Å, 2 Ac at 3.33 Å and 3 Rb (2 at 3.66 and 1 at 3.73 Å)", "Te2": "1 Ce at 3.24 Å, 2 Ac at 3.33 and 3.34 Å and 3 Rb (2 at 3.64 and 1 at 3.71 Å)"}, "lowest_mixture_of_other_formulas": [{"formula": "RbAcTe2", "space_group": "R-3m", "share_of_atoms": 0.667, "formation_energy_eV_per_atom": -1.763, "structure_is_by_analogy": true}, {"formula": "RbCeTe2", "space_group": "R-3m", "share_of_atoms": 0.333, "formation_energy_eV_per_atom": -1.664, "structure_is_from": "the Materials Project"}], "energy_above_that_mixture_meV_per_atom": 3}, "structure": {"cell": {"a": 8.296, "b": 14.369, "c": 8.875, "beta": 108.17}, "sites": [["Rb", "2a", 0, 0, 0], ["Rb", "4g", 0, 0.3311, 0], ["Ce", "2d", 0, 0.5, 0.5], ["Ac", "4h", 0, 0.1664, 0.5], ["Te", "4i", 0.2477, 0, 0.7143], ["Te", "8j", 0.2331, 0.338, 0.7136]], "relaxed_in": "r²SCAN+rVV10", "before_relaxation": {"source": "a calculated one from the Alexandria database", "space_group": "C2/m", "cell": {"a": 8.36, "b": 14.482, "c": 9.01, "beta": 108.04}, "sites": [["Rb", "2a", 0, 0, 0], ["Rb", "4g", 0, 0.3314, 0], ["Ce", "2d", 0, 0.5, 0.5], ["Ac", "4h", 0, 0.1664, 0.5], ["Te", "4i", 0.2462, 0, 0.7098], ["Te", "8j", 0.2318, 0.3379, 0.7094]]}}, "notes_on_the_results": {"notes": ["Through its 6 Te, Ce shares edges with 6 Ac. Through its 6 Te, Ac shares edges with 3 Ce and 3 Ac. That count leaves out Rb.", "The magnetic order is undecided, since the lowest states are too close to rank with confidence. The spins lie 8.3 Å or more apart and hardly couple, so they would be paramagnetic at all but the lowest temperatures.", "The band gap is direct, at the zone-boundary point k = (0, 1, 0.5). Both edges of the gap belong to the majority spin. The valence bands are as high at Γ, to within 0.01 eV. Here k is in the reciprocal axes of the conventional cell.", "Beside the open 4f shell of trivalent Ce, the gap in r²SCAN+rVV10 usually opens at the 4f levels, and one of this size was typically a third of HSE06's in our tests."]}, "run_times": {"relaxation_and_ground_state": ["The learned potential PET-MAD, first guess at the structure, which DFT may not use (12 atoms): 11 s on 4 vCPUs (AMD EPYC).", "r²SCAN+rVV10 single point, 6 runs (12 atoms): from 53 s (3×3×3 k-mesh, light settings) to 2.5 min (24 k-points, spin-polarised, light settings) on 4 vCPUs (Intel Xeon), summing to 11 min.", "r²SCAN+rVV10 single point, 5 runs (24 atoms, 12 k-points, spin-polarised, light settings): 15 to 62 s each on 16 vCPUs, summing to 3.0 min.", "r²SCAN+rVV10 relaxation, 4 runs (spin-polarised): from 99 s (12 atoms, 3×3×3 k-mesh, 9 steps) to 5.1 min (24 atoms, 48 k-points, 2 steps) on 16 vCPUs, summing to 12 min.", "r²SCAN+rVV10 single point with band energies, 3 runs (12 atoms, spin-polarised): from 39 s (96 k-points, bands at 64 k-points) to 2.2 min (96 k-points, bands at 80 k-points) on 16 vCPUs, summing to 3.6 min.", "r²SCAN+rVV10+SOC single point with band energies (12 atoms, 18 k-points, bands at 15 k-points): 1.9 min on 16 vCPUs (AMD EPYC).", "Together these used 6.3 vCPU-hours."]}}